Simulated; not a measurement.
{"subject": "Segregation of Al in place of Si to the coincidence interface of Si-terminated CoSi2(111) with N-terminated WC-type TaN(0001)", "series": ["Guests in place of Si at the coincidence interface of Si-terminated CoSi2(111) with N-terminated WC-type TaN(0001), in which the guest changes", "Al in place of Si at the interfaces of CoSi2 (fluorite), in which the other material or the faces that meet changes"], "method": "Plane-wave PAW r²SCAN, at a cutoff of 510 eV, with no spin–orbit coupling, zero-point energy or entropy. The periodic cell has 189 sites and one guest for every 0.86 nm² of the interface, 9.9 Å from its images. Its size is fixed, and its second interface, whose atoms are held, is 15.2 Å away across the CoSi2. The learned potential PET-MAD proposed forms at the interface from 83 starts. r²SCAN relaxed 7 of those forms, mostly the likeliest to be lowest. The perfect crystal, in a cell of 96 sites, was searched likewise. Throughout, the perfect crystal included, the guest replaces one Si atom. It may prefer another sort of site, which isn't compared here. A guest beside a vacancy wasn't tried, and a large one may lie lower there. Nor was it tried on the sites of the TaN or inside that, where it may lie lower. Relaxations ran to 0.015 eV/Å, looser than the program's default, on 4 k-points with a Gaussian smearing of 0.25 eV. Each energy is a single point on 28 k-points, at a smearing of 0.15 eV, with a search for lower electronic states, extrapolated to no smearing. In those the program solves a few k-points and interpolates to the rest, which isn't its default, and the search's trials take a coarser mesh. The other cells' meshes are about as dense. The other methods are such single points on r²SCAN's lowest structures, scaled to their own volume of CoSi2: PBEsol (480 eV, lengths × 0.9993) and RPBE (480 eV, lengths × 1.0144). Neighbours are an element's atoms up to 1.25 times as far as its nearest. A segregation energy is a form's energy less that of the guest's lowest form in the perfect crystal, so a negative one means that the interface binds it. Whether the guest would dissolve or precipitate isn't tested.", "known_errors": "In our tests on 6 cases at interfaces, twice the area moved the lowest segregation energy by 0.04 eV on average (8% of the mean size, and at most 0.11 eV), and the change in the work of separation by 0.07 eV on average (8% of the mean size, and at most 0.18 eV). Harder searches on other potentials found a form over 0.05 eV lower, in the bulk or at the interface, in none of 20 random cases, and on the faces in 4 of 20. None of those tests had a compound wire or SiO2. ", "lab_check": "Too few measurements could be compared to pass or fail our segregation energies at interfaces. Against the only one, a loosely measured enthalpy at Al's interface with Al₂O₃, r²SCAN bound the guest too weakly, by 57% of the measured size.", "clean_interface": {"method": "r²SCAN", "surface_cells_of_wire_and_partner": [7, 12], "angle_between_their_shortest_lattice_vectors_deg": 10.9, "wire_strain_percent": 0, "partner_principal_strains_percent": [-2.2, -2.2], "wire_thickness_A": 15.2, "partner_thickness_A": 9.9, "wire_atoms_in_a_full_layer": 21, "wire_atoms_added_at_the_interface": 0, "wires_outer_layers": [{"atoms": 21, "spacing_from_the_partners_first_layer_A": 2.14}], "pairs_across_the_interface": {"Co-N": {"shortest_A": 2.03, "within_2.36_A": {"pairs_per_nm2": 7.0, "mean_A": 2.12}}, "Co-Ta": {"shortest_A": 3.08, "within_3.55_A": {"pairs_per_nm2": 3.5, "mean_A": 3.29}}, "Si-N": {"shortest_A": 1.7, "within_2.18_A": {"pairs_per_nm2": 14.0, "mean_A": 1.8}}, "Si-Ta": {"shortest_A": 2.53, "within_3.37_A": {"pairs_per_nm2": 12.8, "mean_A": 3.0}}}, "a_layer_of_the_wire": "It has 3 planes, over which its values are means. The outermost plane is 1.38 Å from the partner's first layer.", "work_of_parting_one_layer_within_the_wire_J_m2": 3.07, "found_by": "learned potentials' searches over translations and the number of the wire's formula units, with the lowest forms relaxed in r²SCAN. The orientation and termination were chosen, and the interface was kept sharp."}, "in_the_perfect_crystal": [{"form": "in place of Si", "r²SCAN": {"site_without_the_guest": {"neighbours": "4 Co at a mean 2.30 Å and 6 Si at a mean 2.66 Å", "Voronoi_volume_A3": 13.5}, "guest_to_neighbours_A": {"Co": [2.37, 2.37, 2.37, 2.37], "Si": [2.65, 2.66, 2.66, 2.66, 2.66, 2.66]}, "guest_Voronoi_volume_A3": 13.9, "largest_move_of_the_host_A": 0.07, "guest_Bader_charge_e": 2.2, "guest_Hirshfeld_moment_muB": 0.0}, "PBEsol": {"guest_Hirshfeld_moment_muB": 0.0}, "RPBE": {"guest_Hirshfeld_moment_muB": 0.0}}], "at_the_interface": [{"form": "in place of Si, 0.3 Å from the plane (the tightest site)", "such_places_per_nm2": 1.17, "r²SCAN": {"site_without_the_guest": {"neighbours": "3 N at a mean 1.81 Å and 2 Co at a mean 2.28 Å", "Voronoi_volume_A3": 9.5}, "guest_to_neighbours_A": {"N": [1.83, 1.92, 1.98], "Co": [2.31, 2.36, 2.71]}, "guest_Voronoi_volume_A3": 10.2, "largest_move_of_the_host_A": 0.1, "guest_Bader_charge_e": 2.42, "guest_Hirshfeld_moment_muB": 0.0, "segregation_energy_eV": -0.88}, "PBEsol": {"guest_Hirshfeld_moment_muB": 0.0}, "RPBE": {"guest_Hirshfeld_moment_muB": 0.0}}, {"form": "in place of Si, 0.6 Å from the plane", "such_places_per_nm2": 1.17, "r²SCAN": {"site_without_the_guest": {"neighbours": "2 N at a mean 1.79 Å and 3 Co at a mean 2.33 Å", "Voronoi_volume_A3": 10.1}, "guest_off_that_site_A": 0.36, "guest_to_neighbours_A": {"N": [1.87, 1.88, 2.14], "Co": [2.38, 2.46, 2.54]}, "guest_Voronoi_volume_A3": 10.6, "largest_move_of_the_host_A": 0.37, "guest_Bader_charge_e": 2.4, "guest_Hirshfeld_moment_muB": 0.0, "segregation_energy_eV": -0.87}}, {"form": "in place of Si, 0.3 Å from the plane", "such_places_per_nm2": 1.17, "r²SCAN": {"site_without_the_guest": {"neighbours": "3 N at a mean 1.89 Å and 3 Co at a mean 2.46 Å", "Voronoi_volume_A3": 10.0}, "guest_to_neighbours_A": {"N": [1.91, 1.96, 2.07], "Co": [2.43, 2.49, 2.53], "Ta": [2.57]}, "guest_Voronoi_volume_A3": 10.6, "largest_move_of_the_host_A": 0.1, "guest_Bader_charge_e": 2.33, "guest_Hirshfeld_moment_muB": 0.0, "segregation_energy_eV": -0.67}}, {"form": "in place of Si, 2.1 Å from the plane (the roomiest site)", "such_places_per_nm2": 1.17, "r²SCAN": {"site_without_the_guest": {"neighbours": "4 Co at a mean 2.36 Å, 6 Si at a mean 2.74 Å and 3 N at a mean 3.32 Å", "Voronoi_volume_A3": 13.8}, "guest_to_neighbours_A": {"Co": [2.4, 2.43, 2.45, 2.54], "Si": [2.58, 2.61, 2.71, 2.73, 2.76, 3.01], "N": [2.86, 3.42]}, "guest_Voronoi_volume_A3": 14.4, "largest_move_of_the_host_A": 0.18, "guest_Bader_charge_e": 2.09, "guest_Hirshfeld_moment_muB": 0.0, "segregation_energy_eV": -0.36}}, {"form": "in place of Si, 3.6 Å from the plane", "such_places_per_nm2": 1.17, "r²SCAN": {"site_without_the_guest": {"neighbours": "4 Co at a mean 2.37 Å and 6 Si at a mean 2.65 Å", "Voronoi_volume_A3": 13.7}, "guest_to_neighbours_A": {"Co": [2.35, 2.38, 2.39, 2.63], "Si": [2.56, 2.58, 2.6, 2.7, 2.72, 2.73]}, "guest_Voronoi_volume_A3": 14.2, "largest_move_of_the_host_A": 0.08, "guest_Bader_charge_e": 2.19, "guest_Hirshfeld_moment_muB": 0.0, "segregation_energy_eV": -0.34}}, {"form": "in place of Si, 2.1 Å from the plane", "such_places_per_nm2": 1.17, "r²SCAN": {"site_without_the_guest": {"neighbours": "4 Co at a mean 2.36 Å, 5 Si at a mean 2.60 Å and 4 N at a mean 3.46 Å", "Voronoi_volume_A3": 13.2}, "guest_to_neighbours_A": {"Co": [2.37, 2.46, 2.51, 2.57], "Si": [2.5, 2.58, 2.58, 2.62, 2.76, 3.11], "N": [2.99, 3.44, 3.73]}, "guest_Voronoi_volume_A3": 14.0, "largest_move_of_the_host_A": 0.28, "guest_Bader_charge_e": 2.08, "guest_Hirshfeld_moment_muB": 0.0, "segregation_energy_eV": -0.32}}], "lowest_form": {"segregation_energy_eV": {"r²SCAN": -0.88, "PBEsol": -0.81, "RPBE": -0.8}, "agreement": "The methods agree on the sign. In r²SCAN, PBEsol and RPBE the interface binds the guest. They span 0.08 eV, or 9% of the largest."}, "cohesion": {"method": "The cell is parted between its two materials by 13 Å of vacuum, with a dipole correction, and relaxed. The change in the work of separation is the guest's energy on the faces less that in its lowest form at the interface (Rice and Wang's measure), so a positive one strengthens it and a negative one embrittles it. This is ideal brittle parting, with no plasticity, and it matters only as far as the guest gathers there. r²SCAN relaxed 4 of the potential's forms on the faces. The two materials stay joined at the cell's second interface.", "lab_check": "This sort missed its lab check, of the sign of a guest's effect on adhesion. With the guest in the lowest form that counted on either face, r²SCAN (in some cases r²SCAN+rVV10) had the right sign in 12 of 13 cases where it lowers a measured adhesion, and in 6 of 11 where it raises one (3 of 11 before we found values on oxides' faces unsound, and stopped counting them). With the guest kept on the wire's face those were 9 of 13 and 9 of 11. Most of the measurements are loose, and a bare face can be far more reactive than a real one.", "doubts": ["Some of these results are doubtful; see the notes after them."], "with_the_guest_on_the_face_of_the_wire": {"form": "in place of Si, 2.9 Å beneath the outermost plane of the face of CoSi2", "r²SCAN": {"site_without_the_guest": {"neighbours": "4 Co at a mean 2.31 Å and 6 Si at a mean 2.65 Å", "Voronoi_volume_A3": 13.5}, "guest_to_neighbours_A": {"Co": [2.37, 2.37, 2.38, 2.38], "Si": [2.63, 2.64, 2.64, 2.67, 2.67, 2.68]}, "guest_Voronoi_volume_A3": 13.9, "largest_move_of_the_host_A": 0.12, "guest_Bader_charge_e": 2.21, "guest_Hirshfeld_moment_muB": 0.0, "change_in_work_function_eV": -0.01, "segregation_energy_eV": -0.05}, "PBEsol": {"guest_Hirshfeld_moment_muB": 0.0}, "RPBE": {"guest_Hirshfeld_moment_muB": 0.0}, "change_in_work_of_separation_eV_per_guest": {"r²SCAN": 0.83, "PBEsol": 0.77, "RPBE": 0.77}}, "with_the_guest_on_the_face_of_the_other_material": {"form": "1.1 Å beyond the outermost plane of the face of TaN, with one Si site left empty on the other face", "r²SCAN": {"site_without_the_guest": {"neighbours": "3 Co at a mean 2.27 Å and 3 Si at a mean 2.60 Å"}, "guest_to_neighbours_A": {"N": [1.84, 1.84, 1.84]}, "largest_move_of_the_host_A": 0.17, "guest_Bader_charge_e": 2.12, "guest_Hirshfeld_moment_muB": 0.21, "change_in_work_function_eV": -1.11}, "PBEsol": {"guest_Hirshfeld_moment_muB": 0.0}, "RPBE": {"guest_Hirshfeld_moment_muB": 0.0}}, "notes_on_the_results": {"doubts": ["The clean CoSi2 parts more easily within itself, so this isn't where the joint would break, and its own atoms may also gain by staying on the other face.", "So its faces are metastable, and the value of a guest that disturbs them is unsure by up to about 1.6 eV."]}}, "structure": {"about": "The lowest form at the interface, relaxed in r²SCAN, in Å, from the guest outwards. The interface is normal to z.", "cell": [[9.396, 3.255, 0.0], [-7.517, 6.51, 0.0], [-0.775, 0.227, 25.058]], "atoms": "Al 0.00 0.00 0.00; N 1.44 0.46 1.04; N -1.36 0.95 0.97; N -0.37 -1.70 0.96; Co -0.03 -2.07 -1.02; Co -1.68 1.30 -1.03; Si -1.63 -0.76 -1.99; Co 2.29 1.32 -0.62; Si 1.93 -0.68 -1.79; Si 0.33 2.15 -1.70; Ta 0.19 1.53 2.37; Ta 1.16 -1.23 2.34; Ta -1.69 -0.69 2.29; N 0.56 3.16 1.17; Si -3.49 0.24 -0.21; N 2.40 -2.35 1.08; Si 2.15 -2.75 -0.56; N -3.27 -1.16 0.89; Si 0.26 -1.84 -3.37; Ta 2.99 0.94 2.33; Si -1.80 -3.48 -0.51; Si -1.59 1.45 -3.35; Ta -2.62 2.02 2.29; Co -3.41 -1.94 -1.14; Si 1.82 3.67 -0.01; Si -1.84 3.62 -0.63; N 1.45 0.41 3.83; Ta -0.70 -3.37 2.30; N -1.38 0.95 3.80; N 3.13 2.58 1.01; Si 4.15 0.01 -0.61; Si 2.23 1.47 -3.24; N -0.42 -1.76 3.79; N 4.28 -0.18 1.07; N -2.25 3.68 1.04; N -4.22 1.38 0.95; Co -1.55 -0.67 -4.21; Si 0.25 -4.12 -1.96; Si -3.53 2.33 -1.83; Co 2.18 -0.69 -4.03; Co 0.22 4.35 -1.61; Co 3.88 -1.90 -1.78; Co 0.34 2.57 -3.97; Ta 2.07 3.65 2.50; Ta -0.73 4.22 2.36; Ta 3.96 -1.79 2.33; Si 0.33 0.42 -4.92; N 0.50 3.12 3.89; N 2.39 -2.33 3.81; Ta -4.56 -0.18 2.33; N -3.25 -1.22 3.79; Si -3.44 -1.79 -3.45; Ta 0.19 1.49 5.27; Ta 1.14 -1.23 5.24; Ta -1.68 -0.68 5.21; Si -5.34 -0.77 -1.76; Co -5.42 1.51 -0.82; N 3.33 2.55 3.86; N 4.27 -0.15 3.80; N -2.31 3.65 3.81; Co 0.39 -3.95 -4.24; N -4.19 1.47 3.80; Si 4.19 -1.69 -3.88; Co -3.48 2.61 -4.08; Si -1.48 -2.79 -5.06; Si -3.46 0.42 -4.92; Ta 3.02 0.93 5.25; Si 2.19 -2.83 -5.01; Ta -2.62 2.03 5.25; Ta -0.74 -3.39 5.23; Ta 5.84 0.43 2.31; Si 5.90 -0.81 -2.15; Si -1.52 3.59 -5.00; Ta -5.43 2.51 2.32; Si 4.05 0.48 -5.01; Si -5.36 1.45 -3.30; Si 2.22 3.63 -4.96; Si -1.54 -0.66 -6.52; Co -5.35 -0.69 -4.06; Ta 2.08 3.65 5.30; Ta -0.75 4.20 5.27; Ta 3.95 -1.78 5.25; Si 2.21 -0.66 -6.44; N 1.44 0.39 6.69; N -1.36 0.96 6.68; N -0.42 -1.77 6.64; Ta -4.49 -0.15 5.26; Si 0.34 2.58 -6.42; N 7.12 -0.65 1.08; Co 0.35 0.43 -7.22; N -7.04 1.87 1.03; N 0.51 3.13 6.72; N 2.38 -2.32 6.70; Co 6.01 -0.62 -4.42; N -3.24 -1.23 6.66; Si 0.35 -3.90 -6.54; Si -3.43 2.59 -6.46; Ta 5.83 0.40 5.23; N 3.35 2.56 6.70; N 4.27 -0.16 6.68; Ta -5.43 2.56 5.26; N -2.31 3.66 6.71; Co -3.45 0.42 -7.20; Co -1.50 -2.82 -7.35; N -4.18 1.47 6.71; N 7.10 -0.67 3.80; Co 2.24 -2.79 -7.29; N -6.99 2.04 3.85; Ta -1.66 -0.66 8.08; Si 0.36 -1.71 -8.09; Si -1.54 1.48 -8.00; Co -1.53 3.65 -7.28; Ta 0.24 1.51 8.20; Ta 1.11 -1.24 8.18; Co 4.08 0.41 -7.28; Si -5.32 -0.67 -6.45; Co 2.19 3.66 -7.23; Si 2.22 1.51 -8.03; Ta 3.02 0.93 8.12; Ta -0.73 -3.43 8.09; Ta -2.61 2.03 8.18; Si 7.85 -1.68 -3.72; Si -3.43 -1.74 -8.03; Si 6.00 -0.65 -6.65; Ta 2.09 3.62 8.19; Ta 3.92 -1.78 8.20; Si 4.11 -1.75 -8.11; Ta -0.74 4.24 8.21; Ta -4.47 -0.19 8.20; N -0.51 -1.81 9.36; N -1.32 0.93 9.41; Si 0.38 0.44 -9.54; N 1.52 0.39 9.52; Si -5.32 1.51 -7.98; N 7.08 -0.68 6.67; N -7.00 2.01 6.69; Ta 5.80 0.41 8.14; N 2.32 -2.38 9.45; N -3.10 -1.23 9.51; Si -3.42 0.38 -9.49; N 0.51 3.17 9.59; Si -1.52 -2.80 -9.62; Ta -5.46 2.52 8.20; Si 2.20 -2.77 -9.58; Si -1.49 3.70 -9.57; N -2.32 3.67 9.45; Si 4.10 0.40 -9.57; N -4.17 1.45 9.44; N 3.36 2.48 9.57; Si 2.19 3.68 -9.54; N 4.26 -0.11 9.55; N -2.32 -3.82 9.46; Co -1.50 1.48 -10.30; Co 0.35 -1.70 -10.44; Co 2.25 1.52 -10.33; Si -1.89 -2.33 10.34; Co -3.44 -1.76 -10.33; Si -0.68 0.75 10.99; Si 3.18 0.85 10.63; Si -1.57 -0.66 -11.16; Si 0.37 2.62 -11.09; Si 7.87 -1.75 -8.08; Co 4.13 -1.75 -10.51; Si 2.21 -0.60 -11.21; Si 1.70 -2.47 11.06; Co 1.36 -0.16 11.46; Si -3.43 2.52 -10.75; Si 1.55 4.05 10.78; Co -5.34 1.51 -10.26; Si 0.36 -3.87 -11.17; Co -2.57 -0.50 11.59; Si -4.18 1.08 11.11; Si -2.30 3.93 11.14; Co -0.32 2.87 11.69; N -7.12 2.00 9.55; Co -0.22 -3.60 11.60; Si -5.29 -0.62 -11.11; Si -0.45 -1.42 12.33; Co 5.21 -0.27 11.41; Si 1.53 1.89 12.48; Si 6.04 -0.63 -11.22; Si 3.33 -1.17 12.31; Si -2.25 1.78 12.50; Co -6.00 -0.35 11.55; Co 7.88 -1.71 -10.42; Co -4.11 3.09 12.21; Si -4.29 -1.52 12.51; Si -6.01 1.79 12.52; Si 7.15 -1.38 12.33"}, "run_times": ["relaxations with the learned potential PET-MAD, which propose the guest's sites, 3 runs (96 to 189 atoms): 41 to 649 s each on 16 vCPUs (AMD EPYC, Intel Xeon).", "r²SCAN relaxation, 12 runs (96 to 189 atoms): 70 to 3,740 s each on 8 vCPUs (AMD EPYC, Intel Xeon).", "r²SCAN single point, with a search for lower electronic states, in the DFT code, 2 runs (96 atoms): 477 to 539 s each on 8 vCPUs (AMD EPYC).", "PBEsol stresses of the perfect crystal, for its lattice, in the DFT code (3 atoms): 6 s on 16 vCPUs (AMD EPYC).", "PBEsol single point, with a search for lower electronic states, in the DFT code, 2 runs (96 atoms): 275 to 477 s each on 8 vCPUs (AMD EPYC, Intel Xeon).", "RPBE stresses of the perfect crystal, for its lattice, in the DFT code (3 atoms): 6 s on 16 vCPUs (AMD EPYC).", "RPBE single point, with a search for lower electronic states, in the DFT code, 2 runs (96 atoms): 224 to 225 s each on 8 vCPUs (AMD EPYC).", "r²SCAN single point, with a search for lower electronic states, in the DFT code (189 atoms): 3,521 s on 16 vCPUs (Intel Xeon).", "r²SCAN single point, with a search for lower electronic states, in the DFT code, 8 runs (189 atoms): 71 to 307 s each on one H100.", "PBEsol single point, with a search for lower electronic states, in the DFT code, 3 runs (189 atoms): 32 to 56 s each on one H100.", "PBEsol single point, with a search for lower electronic states, in the DFT code, 2 runs (189 atoms): 30 to 63 s each on one H200.", "RPBE single point, with a search for lower electronic states, in the DFT code, 3 runs (189 atoms): 29 to 110 s each on one H100.", "RPBE single point, with a search for lower electronic states, in the DFT code, 2 runs (189 atoms): 41 to 115 s each on one H200.", "r²SCAN relaxation (189 atoms): 17 s on one H200.", "r²SCAN relaxation, 5 runs (189 atoms): 17 to 26 s each on one H100.", "r²SCAN single point, with a search for lower electronic states, in the DFT code (189 atoms): 285 s on one H200."]}